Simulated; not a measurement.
{"formula": "Ce4C2Br5", "space_group": "Immm", "property": "band gap", "method": {"name": "HSE06, without phonons or spin–orbit coupling", "program": "dft", "known_error": "In our tests HSE06 left no gap in two magnets that are measured to have one of about 1 eV or more."}, "notes": ["The calculation keeps the crystal's symmetry, so it could miss a gap that needs orbitals or charges to order, or atoms to pair.", "The remaining notes are on the crystal's structure and ground state.", "r²SCAN leaves the 4f electron of trivalent Ce at the Fermi level, which can make an insulator a metal. A partly filled 4f shell has several states in r²SCAN, and a calculation can end in one that is up to 0.1 eV per atom above the lowest.", "Without a U, r²SCAN+rVV10 can turn an insulating oxide or halide with moments into a metal.", "r²SCAN+rVV10 can give a metal moments that are too large, or that the real one lacks, and can choose the wrong order."], "caution": "The crystal's structure or ground state is in some doubt; see the notes after the results.", "structure": {"cell": {"a": 3.927, "b": 8.184, "c": 17.933}, "sites": [["Ce", "4g", 0, 0.2972, 0], ["Ce", "4i", 0, 0, 0.3327], ["C", "4i", 0, 0, 0.4603], ["Br", "2b", 0, 0.5, 0.5], ["Br", "8l", 0, 0.2181, 0.1656]], "relaxed_in": "r²SCAN+rVV10", "starting_structure": "a calculated one from the Materials Project"}, "values": {"band_gap_eV": 0.0}, "ground_state": {"method": "r²SCAN+rVV10", "program": "dft", "energy_above_hull_meV_per_atom": 0, "band_gap_eV": 0.0, "magnetic_order": "ferromagnetic", "kind_of_order_is_decided_in_this_method": false}, "notes_on_the_results": {"notes": ["Neither spin has a gap at the Fermi level in HSE06.", "The remaining notes are on the crystal's structure and ground state.", "Three compounds that might be among its lowest competing phases, Ce₅C₂Br₈ (structure by analogy, space group P-1, with 60 atoms in its primitive cell), Ce₁₂C₆Br₁₇ (structure by analogy, space group C2/c, with 70 atoms in its primitive cell) and Ce₁₀C₄Br₁₅ (structure by analogy, space group P-1, with 29 atoms in its primitive cell), went uncalculated, so the energy above the hull may be too low.", "The magnetic order is undecided, since the lowest states are too close to rank with confidence."]}, "run_times": {"this_property": ["HSE06 single point with band energies, 2 runs (11 atoms, 63 k-points, bands at 13 k-points, spin-polarised): 18 to 36 min each on 32 vCPUs (AMD EPYC).", "PBEsol+U single point, with its SCF unconverged, 2 runs (11 atoms, 12 k-points, spin-polarised): 3.7 to 5.0 min each on 4 vCPUs (AMD EPYC).", "PBEsol+U single point, 2 runs (11 atoms, 12 k-points, spin-polarised): 18 s to 5.9 min each on 4 vCPUs (AMD EPYC).", "PBEsol+U search for the lowest filling of the orbitals (11 atoms, 12 k-points, spin-polarised, light settings): 38 s on 4 vCPUs (AMD EPYC).", "Together these used 30 vCPU-hours."]}}